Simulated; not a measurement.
{"formula": "Tl2Al2Sb2O7", "space_group": "P-3m1", "property": "effective masses", "method": {"name": "r²SCAN without spin–orbit coupling or phonons, as the bare bands' conductivity masses, averaged over each edge's carriers at 300 K", "program": "The DFT code and BoltzTraP2 26.3.1", "known_error": "We have no test on bands as narrow as its holes', whose masses depend strongly on the functional, and whose real carriers often hop as small polarons, while in our tests the electrons' masses of 12 semiconductors were 8% off HSE06's."}, "notes": ["A carrier's mass is the harmonic mean over directions.", "The distance to the next band is the least at one k-point, among the states within 0.1 eV of the edge.", "Spin–orbit coupling on its heavy atoms can change the masses markedly.", "Coordinates of k are in the reciprocal axes of the conventional cell.", "The remaining notes are on the crystal's structure and ground state.", "The gap in r²SCAN is typically 20 to 30% too narrow, by our tests."], "values": {"electron_mass_mₑ": 0.57, "electron_masses_by_direction_mₑ": {"in the ab plane": 0.53, "along c": 0.67}, "electron_density_of_states_mass_mₑ": 0.89, "effective_density_of_conduction_states_at_300_K_per_cm3": 2.1e+19, "conduction_bottom_at": "K", "distance_to_the_next_conduction_band_eV": 0.99, "hole_mass_mₑ": 8.1, "hole_masses_by_direction_mₑ": {"in the ab plane": 8.5, "along c": 7.5}, "hole_density_of_states_mass_mₑ": 21, "effective_density_of_valence_states_at_300_K_per_cm3": 2.4e+21, "valence_top_at": "near k = (0.12, 0.32, 0.35)", "distance_to_the_next_valence_band_eV": 0.0}, "structure": {"cell": {"a": 5.686, "c": 8.345}, "sites": [["Tl", "2d", "1/3", "2/3", 0.4082], ["Al", "2c", 0, 0, 0.205], ["Sb", "2d", "1/3", "2/3", 0.8481], ["O", "1a", 0, 0, 0], ["O", "6i", 0.168, 0.832, 0.7193]], "relaxed_in": "r²SCAN", "starting_structure": "a calculated one, made by putting other elements into a structure from the Materials Project or the Crystallography Open Database and relaxing it with the learned potential PET-OMat"}, "ground_state": {"method": "r²SCAN", "program": "dft", "energy_above_hull_meV_per_atom": 12, "magnetic_order": "none"}, "notes_on_the_results": {"notes": ["The valence band comes within 0.02 eV of its top at a point near k = (0.22, 0.22, 0.5) too."]}, "run_times": {"this_property": ["r²SCAN single point with band energies, 3 runs (13 atoms, 48 k-points): from 6 s (bands at 1 k-point) to 13 s (bands at 35 k-points) on 4 vCPUs (Intel Xeon), summing to 32 s.", "r²SCAN single point with band energies, 4 runs (13 atoms, 48 k-points): from 6 s (bands at 258 k-points) to 17 s (bands at 216 k-points) on 16 vCPUs, summing to 38 s.", "BoltzTraP2, band interpolation and Boltzmann transport (13 atoms, 4 bands, 507 irreducible k-points): 20 s on 4 vCPUs (AMD EPYC).", "Together these used 14 vCPU-minutes."]}}